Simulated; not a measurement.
{"formula": "NaLi3Ru2O6", "space_group": "C2/m", "property": "band gap", "method": {"name": "HSE06, without phonons or spin–orbit coupling", "program": "dft", "known_error": "In our one test on a magnet of a 4d or 5d metal HSE06's gap was about 2 eV wider than the measured one, and in 44 magnetic insulators of 3d metals it missed by 0.7 eV on average."}, "notes": ["Whether the gap is direct is judged in the zone of the magnetic cell, which is twice as large as the crystal's primitive cell and folds its bands.", "The remaining notes are on the crystal's structure and ground state.", "Without a U, r²SCAN can turn an insulating oxide or halide with moments into a metal.", "r²SCAN can give a metal moments that are too large, or that the real one lacks, and can choose the wrong order."], "caution": "Some of these results are doubtful; see the notes after them.", "structure": {"cell": {"a": 5.041, "b": 8.952, "c": 5.311, "beta": 109.18}, "sites": [["Na", "2a", 0, 0, 0], ["Li", "2d", 0, 0.5, 0.5], ["Li", "4g", 0, 0.3366, 0], ["Ru", "4h", 0, 0.1713, 0.5], ["O", "4i", 0.2366, 0, 0.7094], ["O", "8j", 0.2552, 0.1779, 0.2668]], "relaxed_in": "r²SCAN", "starting_structure": "a calculated one, made by putting other elements into a structure from the Materials Project or the Crystallography Open Database and relaxing it with the learned potential PET-OMat"}, "values": {"band_gap_eV": 0.94, "gap_type": "indirect", "least_direct_gap_eV": 1.36}, "ground_state": {"method": "r²SCAN", "program": "dft", "energy_above_hull_meV_per_atom": 17, "band_gap_eV": 0.0, "magnetic_order": "antiferromagnetic", "kind_of_order_is_decided_in_this_method": false}, "notes_on_the_results": {"notes": ["HSE06's state is the lower of two that were found with the d or f orbitals filled differently, by 9 meV per atom.", "HSE06 can hold up moments and open a false gap in a compound of a 4d or 5d metal that is really a metal, as many ruthenates and molybdates are.", "The structure was relaxed as a metal's, since r²SCAN leaves it no gap.", "The remaining notes are on the crystal's structure and ground state.", "The magnetic order is undecided, since the lowest states are too close to rank with confidence.", "The ground state leaves out spin–orbit coupling, which is strong on Ru, and can change or remove the moments, and with them the order and any gap."]}, "run_times": {"this_property": ["HSE06 single point with band energies, 2 runs (24 atoms, 75 k-points, bands at 9 k-points, spin-polarised): 2.2 to 2.4 min each on 16 vCPUs (Intel Xeon).", "PBEsol+U single point, 2 runs (24 atoms, 12 k-points, spin-polarised): 10 to 12 s each on 4 vCPUs (Intel Xeon).", "PBEsol+U search for the lowest filling of the orbitals (24 atoms, 12 k-points, spin-polarised, light settings): 2.3 min on 4 vCPUs (Intel Xeon).", "Together these used 83 vCPU-minutes."]}}